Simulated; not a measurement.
{"formula": "Fr2LiCmBr6", "space_group": "Fm-3m", "property": "band gap", "method": {"name": "HSE06, without phonons or spin–orbit coupling, but for the values that name the coupling", "program": "dft", "known_error": "We have no test on such magnets, and in our tests on four magnetic dioxides of actinides HSE06 missed the measured gap by 0.3 eV on average."}, "notes": ["That is with the moments along c, and is only an estimate, since a magnet's band edges may be other states in the two methods.", "The remaining notes are on the crystal's structure and ground state.", "Nearly all the compounds of Cm and Fr from which the hull is built are copies of like elements' compounds, so a missing competing phase is likelier than usual.", "r²SCAN+rVV10 can choose the wrong magnetic order, or give one to a crystal that really has none."], "caution": "The crystal's structure or ground state is in some doubt; see the notes after the results.", "structure": {"cell": {"a": 11.114}, "sites": [["Fr", "8c", 0.25, 0.25, 0.25], ["Li", "4a", 0, 0, 0], ["Cm", "4b", 0.5, 0.5, 0.5], ["Br", "24e", 0.2449, 0, 0]], "relaxed_in": "r²SCAN+rVV10", "starting_structure": "a guess, made by putting other elements into another crystal's structure, with its cell estimated from like compounds, by learned potentials and a fit to DFT's volumes"}, "values": {"band_gap_eV": 5.27, "gap_type": "direct", "valence_top_at": "Γ", "conduction_bottom_at": "Γ", "least_direct_gap_eV": 5.27, "band_gap_with_spin_orbit_eV": 4.95}, "ground_state": {"method": "r²SCAN+rVV10", "program": "dft", "energy_above_hull_meV_per_atom": 0, "band_gap_eV": 3.55, "band_gap_with_spin_orbit_eV": 3.23, "magnetic_order": "ferromagnetic", "kind_of_order_is_decided_in_this_method": false}, "notes_on_the_results": {"notes": ["Both edges belong to the majority spin.", "The gap with spin–orbit coupling is HSE06's, less the 0.32 eV that the coupling takes from the gap in r²SCAN+rVV10 on this structure.", "The remaining notes are on the crystal's structure and ground state.", "The magnetic order is undecided, since the lowest states are too close to rank with confidence. The spins lie 7.9 Å or more apart and hardly couple, so they would be paramagnetic at all but the lowest temperatures.", "The gap depends on the order: in r²SCAN+rVV10 and on the same k-points, another state, with opposed spins and no net moment, has a gap that is 0.06 eV wider."]}, "run_times": {"this_property": ["HSE06 single point with band energies (10 atoms, 16 k-points, bands at 3 k-points, spin-polarised): 1.8 min on 16 vCPUs (AMD EPYC)."]}}